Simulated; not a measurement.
{"formula": "C3H11N6O3PS2", "space_group": "P-1", "property": "band gap", "method": {"name": "HSE06, without phonons or spin–orbit coupling, but for the values that name the coupling", "program": "dft", "known_error": "In our tests on crystals of molecules or rare-gas atoms, HSE06's gap was 2 to 4.6 eV narrower than our G₀W₀'s and 3.8 narrower than one measured band gap, though 0.3 above one edge of absorption."}, "notes": ["Coordinates of k are in the reciprocal axes of the conventional cell."], "structure": {"cell": {"a": 4.863, "b": 9.792, "c": 11.898, "alpha": 70.41, "beta": 86.43, "gamma": 79.7}, "sites": [["C", "2i", 0.0973, 0.2576, 0.0864], ["C", "2i", 0.1386, 0.588, 0.2251], ["C", "2i", 0.2612, 0.4887, 0.6461], ["H", "2i", 0.0589, 0.5831, 0.7662], ["H", "2i", 0.0878, 0.909, 0.9178], ["H", "2i", 0.1515, 0.1448, 0.9664], ["H", "2i", 0.3434, 0.7956, 0.7532], ["H", "2i", 0.2838, 0.7672, 0.2295], ["H", "2i", 0.3159, 0.4193, 0.072], ["H", "2i", 0.316, 0.1933, 0.2861], ["H", "2i", 0.4175, 0.9229, 0.6287], ["H", "2i", 0.3944, 0.3405, 0.9599], ["H", "2i", 0.4158, 0.3766, 0.5358], ["H", "2i", 0.477, 0.7431, 0.6401], ["P", "2i", 0.1549, 0.2145, 0.6776], ["O", "2i", -0.0219, 0.2652, 0.1825], ["O", "2i", 0.3234, 0.5548, 0.1586], ["O", "2i", 0.4055, 0.5859, 0.6037], ["N", "2i", 0.0696, 0.4961, 0.7346], ["N", "2i", 0.0348, 0.1644, 0.035], ["N", "2i", 0.1297, 0.7046, 0.2634], ["N", "2i", 0.2825, 0.372, 0.6072], ["N", "2i", 0.2896, 0.3423, 0.0357], ["N", "2i", 0.4857, 0.8172, 0.6836], ["S", "2i", 0.0551, 0.1313, 0.5609], ["S", "2i", 0.4057, 0.0811, 0.8112]], "relaxed_in": "r²SCAN+rVV10", "starting_structure": "a calculated one from the Materials Cloud three-dimensional crystals database, as copied in the data set Massive Atomic Diversity"}, "values": {"band_gap_eV": 4.75, "gap_type": "indirect", "valence_top_at": "zone-boundary point k = (0.5, 0.5, 0)", "conduction_bottom_at": "zone-boundary point k = (0, 0, 0.5)", "least_direct_gap_eV": 4.82, "least_direct_gap_at": "zone-boundary point k = (0, 0.5, 0)", "band_gap_with_spin_orbit_eV": 4.75}, "ground_state": {"method": "r²SCAN+rVV10", "program": "dft", "energy_above_hull_meV_per_atom": 54, "band_gap_eV": 3.9, "magnetic_order": "none"}, "notes_on_the_results": {"notes": ["Spin–orbit coupling doesn't change the gap in r²SCAN on this structure, and so is taken not to change HSE06's."]}, "run_times": {"this_property": ["HSE06 single point with band energies (52 atoms, 12 k-points, bands at 4 k-points): 32 s on 16 vCPUs (Intel Xeon).", "r²SCAN single point, 2 runs (52 atoms): 14 s (24 k-points) and 29 s (84 k-points) on 16 vCPUs (Intel Xeon).", "r²SCAN single point with band energies, 2 runs (52 atoms, 24 k-points): 20 s (bands at 36 k-points) and 41 s (bands at 82 k-points) on 16 vCPUs (Intel Xeon).", "r²SCAN+SOC single point with band energies (52 atoms, 24 k-points, with a search for the band edges over many further k-points): 35 s on 16 vCPUs (Intel Xeon).", "Together these used 46 vCPU-minutes.", "Of these, the runs added for a study of the band edges with spin–orbit coupling (methods run: r²SCAN, r²SCAN+SOC) used 37 vCPU-minutes.", "A calculation may also rest on runs that weren't added for it."]}}